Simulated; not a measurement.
{"formula": "LiHgSnI3", "space_group": "P2_1/m", "property": "orbital make-up of the electronic states", "method": {"name": "r²SCAN+rVV10, with Löwdin's projections of the states", "program": "our DFT code", "known_error": "In our tests on 61 crystals, our DFT code and VASP agreed within 0.05 eV on a centre and 1 point on a share nine times in ten, but another choice of orbitals often changes a share by 10 to 60% of itself, and typically moves a centre by 0.1 eV, or by 0.3 for an early metal's d and 0.7 for a metal's p."}, "notes": ["Our DFT code projects the states on free atoms' orbitals, made orthogonal by Löwdin's method, and our own script averages over energy, so counts and shares are approximate.", "A shell's centre is the mean energy of the middle 80% of its filled states, over all its element's atoms, and its marks are the means around their 10% and 90% points. Its count includes its share of the bonds, so a formally empty shell has one too.", "Energies are from the valence-band top, and states are counted down to −17 eV. A shell may have gaps between its marks, so its centre is a mean and needn't be a level. Weight in a distant band can pull a mark far out, and the centre too.", "The shares of the highest filled and the lowest empty state are means over any states that are degenerate with them. Those within 0.3 eV can differ, since a flatter band nearby can outweigh that state.", "The rest of the states lies in shells that aren't named, such as most elements' outer s, or in no orbital, as between the atoms. Most metals' empty p shells aren't projected on, so their neighbours' counts and shares take in part of that weight.", "These states are calculated without spin–orbit coupling, which would split Hg 5d, I 5p and Sn 5p.", "The remaining notes are on the crystal's structure and ground state.", "The gap of a halide in r²SCAN+rVV10 is typically 25 to 35% too narrow, by our tests.", "With spin–orbit coupling a gap in r²SCAN+rVV10 is usually too narrow, so it needn't be nearer the real one than the gap without."], "caution": "The crystal's structure or ground state is in some doubt; see the notes after the results.", "structure": {"cell": {"a": 9.629, "b": 4.484, "c": 10.613, "beta": 100.2}, "sites": [["Li", "2e", 0.0418, 0.25, 0.1344], ["Hg", "2e", 0.1671, 0.25, 0.7744], ["Sn", "2e", 0.6649, 0.25, 0.6303], ["I", "2e", 0.12, 0.25, 0.4035], ["I", "2e", 0.5657, 0.25, 0.33], ["I", "2e", 0.8021, 0.25, 0.9294]], "relaxed_in": "r²SCAN+rVV10", "starting_structure": "a calculated one from the Alexandria database"}, "values": {"filled_shells": {"Hg 5d": {"electrons_per_atom": 10.0, "centre_eV": -5.12, "lower_mark_eV": -5.2, "upper_mark_eV": -5.1}, "Sn 5s": {"electrons_per_atom": 2.0, "centre_eV": -5.66, "lower_mark_eV": -7.9, "upper_mark_eV": -0.6}, "Sn 5p": {"electrons_per_atom": 1.7, "centre_eV": null, "lower_mark_eV": null, "upper_mark_eV": -2.1}, "I 5p": {"electrons_per_atom": 5.4, "centre_eV": -2.36, "lower_mark_eV": -4.0, "upper_mark_eV": -1.0}}, "shares_within_0.3_eV_of_the_valence_band_top_percent": {"I 5p": 57, "Sn 5s": 16, "Sn 5p": 1, "the rest": 26}, "shares_within_0.3_eV_of_the_conduction_band_bottom_percent": {"Sn 5p": 62, "I 5p": 14, "the rest": 24}, "shares_of_the_highest_filled_state_percent": {"I 5p": 56, "Sn 5s": 16, "Sn 5p": 1, "the rest": 27}, "shares_of_the_lowest_empty_state_percent": {"Sn 5p": 69, "I 5p": 11, "the rest": 20}}, "ground_state": {"method": "r²SCAN+rVV10", "program": "our DFT code", "energy_above_hull_meV_per_atom": 82, "magnetic_order": "none"}, "notes_on_the_results": {"notes": ["Part of Sn 5p lies far down, among the s bands, which pull its lower mark down to −11.6 eV, and can pull its centre too, which comes out at −3.96 eV, so neither is given as a value.", "The remaining notes are on the crystal's structure and ground state.", "The crystal's relaxation moved far from the starting structure."]}, "run_times": {"this_property": ["Our DFT code, r²SCAN+rVV10 single point with density of states (12 atoms, 54 k-points, 468-point k-mesh for the density of states): 88 s on 16 vCPUs (Intel Xeon)."]}}